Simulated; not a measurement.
{"material": "Zr(0001) on Ta₂Si(101) (CuAl₂ structure)", "family": "metal films on ceramics with which they would react", "design": {"metal": "Zr(0001)", "substrate": "Ta2Si(101)"}, "interface": "Zr(0001) on Ta₂Si(101) (CuAl₂ structure)", "metal_structure": "hcp", "model": "A clean film on a clean face, at 0 K. It is strained to a common cell with at least six of its atoms to a layer, and never to a smaller one or a multiple of that, even where the two lattices match, so it usually meets the face at many different sites. The work of adhesion is the work to part them, or twice the metal's surface energy if that is less. The contact angle follows from it by the Young–Dupré equation.", "method": "r²SCAN+rVV10 with PAW at 450 eV, in the DFT code. The learned potential PET-MAD searched for the face's reconstruction and the film's placing, and DFT relaxed the lowest that it found, with the ceramic's lower half held and the film's outer layers rigid. There is no dipole correction. Each material's crystal and surface energy, and an insulator's band edges, were calculated once beforehand, and aren't among this design's timed runs.", "check_against_measurements": {"summary": "This method failed its check. On 45 pairs that would react, changes in the work of adhesion were 1.3 J/m² from those of liquid drops, mostly read at second hand, where 0.45 was allowed and predicting none gives 0.94. Under half of the large changes had the right sign. The drops' works were divided by 0.78, for temperature. A real drop lies on the products of its reaction, while this film lies on the unreacted crystal. The angle was not scored, and the height and any barrier are unchecked.", "properties": {}}, "caution": "Some of these results are doubtful; see the notes after them.", "work_of_adhesion_J_per_m2": 3.9, "work_to_part_J_per_m2": 4.16, "work_to_part_before_sides_relax_J_per_m2": 5.02, "work_to_part_by_PET_MAD_J_per_m2": 3.8, "given_back_as_sides_relax_J_per_m2": {"film": 0.71, "ceramic": 0.16}, "contact_angle_degrees": 0, "metal_surface_energy_J_per_m2": 1.95, "ceramic_surface_energy_mean_of_both_faces_J_per_m2": 3.06, "first_layer_above_highest_ceramic_atom_angstrom": 2.03, "first_layer_to_nearest_ceramic_atom": {"Zr–Ta": {"least_angstrom": 2.78, "mean_angstrom": 2.92, "film_atoms": 8, "film_atoms_near_the_least": 8, "near_means_within_angstrom": 0.35}, "Zr–Si": {"least_angstrom": 2.7, "mean_angstrom": 2.8, "film_atoms": 8, "film_atoms_near_the_least": 8, "near_means_within_angstrom": 0.35}}, "in_the_top_angstrom_of_a_cell_of_the_bare_face": "1 Si and 2 Ta", "area_angstrom2": 73.4, "film_principal_strains": [0.0652, -0.0485], "angle_as_laid_between_film_shortest_in_plane_bond_and_face_shortest_repeat_degrees": 10.4, "k_mesh": [4, 2, 1], "crystals": ["Ta₂Si is indexed in I4/mcm, with a = 6.153 Å, c = 5.041 Å, as DFT relaxed it. It started from the Materials Project's entry mp-2783, which PET-MAD relaxed first."], "structure_relaxed_by_PET_MAD": {"cell_angstrom": [[3.765, 4.867, 0.0], [-7.555, 9.734, 0.0], [0.0, 0.0, 31.028]], "elements": ["Ta", "Ta", "Ta", "Si", "Si", "Si", "Ta", "Ta", "Ta", "Ta", "Ta", "Ta", "Si", "Si", "Si", "Ta", "Ta", "Ta", "Ta", "Ta", "Ta", "Si", "Si", "Si", "Ta", "Ta", "Ta", "Ta", "Ta", "Ta", "Si", "Si", "Si", "Ta", "Ta", "Ta", "Ta", "Ta", "Ta", "Si", "Si", "Si", "Ta", "Ta", "Ta", "Ta", "Ta", "Ta", "Si", "Si", "Si", "Ta", "Ta", "Ta", "Zr", "Zr", "Zr", "Zr", "Zr", "Zr", "Zr", "Zr", "Zr", "Zr", "Zr", "Zr", "Zr", "Zr", "Zr", "Zr", "Zr", "Zr", "Zr", "Zr", "Zr", "Zr", "Zr", "Zr", "Zr", "Zr", "Zr", "Zr", "Zr", "Zr", "Zr", "Zr"], "positions_angstrom": [[-0.745, 3.185, 5.583], [-2.009, 8.052, 5.583], [-3.272, 12.919, 5.583], [1.822, 2.457, 5.5], [0.559, 7.324, 5.5], [-4.469, 7.324, 5.5], [-4.404, 9.945, 6.112], [1.888, 5.078, 6.112], [-3.141, 5.078, 6.112], [0.558, 0.839, 7.254], [-0.705, 5.706, 7.254], [-1.968, 10.573, 7.254], [0.638, 3.444, 7.668], [-0.626, 8.31, 7.668], [-5.654, 8.31, 7.668], [-4.429, 12.487, 7.96], [-1.903, 2.754, 7.96], [-3.166, 7.62, 7.96], [-4.438, 9.974, 9.278], [1.854, 5.107, 9.278], [-3.175, 5.107, 9.278], [-0.665, 4.405, 9.57], [-1.928, 9.272, 9.57], [-6.957, 9.272, 9.57], [0.628, 2.134, 9.935], [-0.636, 7.001, 9.935], [-1.899, 11.867, 9.935], [-4.486, 12.477, 11.167], [-1.965, 2.754, 11.18], [-3.224, 7.616, 11.19], [-3.159, 10.218, 11.567], [3.12, 5.352, 11.543], [-1.899, 5.365, 11.572], [0.606, 4.645, 11.889], [-0.651, 9.512, 11.905], [-5.688, 9.495, 11.88], [0.615, 2.158, 13.106], [-0.616, 7.046, 13.175], [-1.887, 11.895, 13.156], [-4.47, 11.154, 13.452], [1.869, 6.321, 13.475], [-3.17, 6.311, 13.507], [-4.338, 13.781, 13.819], [-1.821, 4.053, 13.861], [-3.086, 8.916, 13.879], [0.611, 4.688, 15.07], [-0.651, 9.548, 15.218], [-5.718, 9.478, 15.189], [-5.678, 12.168, 15.403], [0.7, 7.333, 15.602], [-4.358, 7.276, 15.631], [-3.182, 11.465, 15.594], [-0.562, 1.619, 15.682], [-1.755, 6.573, 15.648], [-1.961, 15.827, 17.79], [-4.409, 13.785, 17.22], [-2.839, 20.474, 17.921], [-5.218, 18.511, 17.268], [-8.294, 17.94, 18.04], [-6.976, 20.736, 18.023], [-2.111, 12.209, 18.061], [0.568, 14.042, 17.222], [-0.404, 16.189, 20.408], [-2.377, 13.954, 20.403], [-5.576, 14.148, 20.377], [-3.968, 16.79, 19.966], [-6.904, 17.409, 20.467], [-5.068, 19.871, 20.353], [-8.565, 20.302, 20.493], [-6.831, 22.867, 20.293], [-1.833, 17.238, 22.959], [-3.715, 14.805, 22.959], [-3.251, 20.28, 22.959], [-5.133, 17.847, 22.959], [-8.434, 18.455, 22.959], [-6.551, 20.888, 22.959], [-2.297, 11.763, 22.959], [-0.415, 14.196, 22.959], [-0.26, 16.022, 25.528], [-2.142, 13.588, 25.528], [-5.443, 14.196, 25.528], [-3.56, 16.63, 25.528], [-6.861, 17.238, 25.528], [-4.978, 19.672, 25.528], [-8.279, 20.28, 25.528], [-6.396, 22.713, 25.528]]}, "structure_relaxed_by_DFT": {"cell_angstrom": [[3.765, 4.867, 0.0], [-7.555, 9.734, 0.0], [0.0, 0.0, 31.028]], "elements": ["Ta", "Ta", "Ta", "Si", "Si", "Si", "Ta", "Ta", "Ta", "Ta", "Ta", "Ta", "Si", "Si", "Si", "Ta", "Ta", "Ta", "Ta", "Ta", "Ta", "Si", "Si", "Si", "Ta", "Ta", "Ta", "Ta", "Ta", "Ta", "Si", "Si", "Si", "Ta", "Ta", "Ta", "Ta", "Ta", "Ta", "Si", "Si", "Si", "Ta", "Ta", "Ta", "Ta", "Ta", "Ta", "Si", "Si", "Si", "Ta", "Ta", "Ta", "Zr", "Zr", "Zr", "Zr", "Zr", "Zr", "Zr", "Zr", "Zr", "Zr", "Zr", "Zr", "Zr", "Zr", "Zr", "Zr", "Zr", "Zr", "Zr", "Zr", "Zr", "Zr", "Zr", "Zr", "Zr", "Zr", "Zr", "Zr", "Zr", "Zr", "Zr", "Zr"], "positions_angstrom": [[-0.745, 3.185, 5.583], [-2.009, 8.052, 5.583], [-3.272, 12.919, 5.583], [1.822, 2.457, 5.5], [0.559, 7.324, 5.5], [-4.469, 7.324, 5.5], [-4.404, 9.945, 6.112], [1.888, 5.078, 6.112], [-3.141, 5.078, 6.112], [0.558, 0.839, 7.254], [-0.705, 5.706, 7.254], [-1.968, 10.573, 7.254], [0.638, 3.444, 7.668], [-0.626, 8.31, 7.668], [-5.654, 8.31, 7.668], [-4.429, 12.487, 7.96], [-1.903, 2.754, 7.96], [-3.166, 7.62, 7.96], [-4.438, 9.974, 9.278], [1.854, 5.107, 9.278], [-3.175, 5.107, 9.278], [-0.665, 4.405, 9.57], [-1.928, 9.272, 9.57], [-6.957, 9.272, 9.57], [0.628, 2.134, 9.935], [-0.636, 7.001, 9.935], [-1.899, 11.867, 9.935], [-4.456, 12.489, 11.191], [-1.929, 2.763, 11.201], [-3.196, 7.627, 11.214], [-3.166, 10.227, 11.568], [3.112, 5.355, 11.543], [-1.912, 5.368, 11.572], [0.603, 4.685, 11.877], [-0.666, 9.541, 11.882], [-5.697, 9.526, 11.863], [0.581, 2.144, 13.114], [-0.654, 7.026, 13.182], [-1.924, 11.893, 13.184], [-4.492, 11.166, 13.458], [1.844, 6.348, 13.47], [-3.203, 6.313, 13.508], [-4.41, 13.793, 13.818], [-1.868, 4.071, 13.856], [-3.135, 8.914, 13.865], [0.592, 4.745, 15.068], [-0.683, 9.592, 15.233], [-5.742, 9.494, 15.155], [-5.745, 12.171, 15.423], [0.656, 7.387, 15.612], [-4.407, 7.309, 15.615], [-3.228, 11.475, 15.609], [-0.633, 1.612, 15.669], [-1.819, 6.581, 15.654], [-2.041, 15.751, 17.806], [-4.49, 13.745, 17.222], [-2.753, 20.523, 17.932], [-5.185, 18.522, 17.321], [-8.351, 17.847, 18.02], [-7.088, 20.697, 17.973], [-2.171, 12.242, 18.066], [0.526, 14.036, 17.216], [-0.528, 16.215, 20.426], [-2.373, 13.924, 20.437], [-5.504, 14.236, 20.361], [-3.883, 16.906, 20.095], [-6.865, 17.468, 20.404], [-5.106, 19.957, 20.322], [-8.551, 20.351, 20.433], [-6.835, 22.937, 20.265], [-1.837, 17.29, 22.919], [-3.719, 14.857, 22.919], [-3.255, 20.332, 22.919], [-5.137, 17.899, 22.919], [-8.438, 18.507, 22.919], [-6.555, 20.941, 22.919], [-2.301, 11.815, 22.919], [-0.418, 14.249, 22.919], [-0.264, 16.074, 25.488], [-2.146, 13.64, 25.488], [-5.447, 14.249, 25.488], [-3.564, 16.682, 25.488], [-6.865, 17.29, 25.488], [-4.982, 19.724, 25.488], [-8.283, 20.332, 25.488], [-6.4, 22.766, 25.488]]}, "work_of_adhesion_is_capped": "The calculated work to part is larger than the metal's own work of cohesion, so the work of adhesion is the latter. The work to part is the interface's, and a margin of under about 0.1 J/m² doesn't settle which would break first.", "notes_on_the_results": {"warnings": ["The first layer's atoms have moved sideways against one another by 0.9 Å in rms, so that layer has turned or rearranged under the rest of the film, and the results are for that structure. In PET-MAD this placing takes 3.80 J/m² to part, against a median of 3.80 for all 16.", "By PET-MAD's energies of known phases, these two would react, by 0.14 eV an atom. This is their contact before any new phase has grown."]}, "run_times": ["search of a film's placings with PET-MAD (86 atoms): 54 s on 16 vCPUs (AMD EPYC).", "r²SCAN+rVV10 relaxation of a slab, 5 runs (32 to 86 atoms): 43 to 588 s each on 16 vCPUs (AMD EPYC, Intel Xeon)."]}